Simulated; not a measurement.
{"property": "formation energy and charge levels of a defect in a 2D semiconductor or insulator", "host": "monolayer PtSe₂ (1T)", "formula": "PtSe2", "defect": "Ag on a site of Pt", "symbol": "Ag_Pt", "series": ["Atoms on a site of Pt, in monolayer PtSe₂, with what is put in changing", "Monolayers with Ag on the site of a cation, with the host changing"], "method": "Plane-wave PAW DFT in our DFT code, on a free-standing monolayer that repeats only in its plane, with no symmetry and no vibrations. r²SCAN+rVV10 made 70 rough relaxations in a cell of 36 sites at one k-point, from different sites, remade bonds, random moves and net spins, and from the lowest neutral shapes among 120 relaxations in the learned potential PET-MAD and in another. r²SCAN+rVV10 relaxed the lowest few at each charge in the main cell of 75 sites at Γ, and HSE06, which has no dispersion here, relaxed the lowest few of those, and each charge's shape at the next. r²SCAN+rVV10 also tried HSE06's lowest. rev-vdW-DF2 relaxed only r²SCAN+rVV10's lowest, or failing that HSE06's. Each of these three functionals has its own lattice, which is held. Forces were brought under 0.025 eV/Å. The charges from −2 to +2 were tried. The screened hybrid is a single point on HSE06's structure. It is r²SCAN with a share of exact exchange that follows the sheet's calculated screening, from 6% at short range to 100% at long range. Spin–orbit coupling is only in the values that name it, which are single points with any moment along the normal. Each listed charge's lowest state in the main cell was tested by our DFT code's search for lower electronic states. A charged cell is corrected to a lone defect by our own form of the dielectric-slab correction (after Komsa and others, Phys. Rev. X 4, 031044), with r²SCAN+rVV10's static polarisabilities and the far atoms' potentials.", "lab_check_and_known_error": "This kind missed its lab check for levels, sites and ionisation energies, and passed it for the type of doping. The levels were measured by tunnelling in Mo and W dichalcogenides on substrates, while these sheets are free, and are themselves uncertain by 0.1 to 0.35 eV. With spin–orbit shifts added, HSE06's one-electron levels missed 21 measured depths by 0.30 eV on average (14% of the gap, against a mark of 10%), mostly by being shallower, and ordered 87% of clearly different pairs rightly. Its charge transition levels missed 12 by 0.29 eV (15%), the screened hybrid's by 0.27 (14%), and both ordered only 55% rightly. HSE06 had the measured type of doping in 24 of 26 cases, and the site, shape or spin in 10 of 14, some of them measured on thicker crystals, and two hosts' ionisation energies missed by 3% on average. Before doubtful measurements were set aside those were 25 of 29, 10 of 15 and, for three hosts, 6%. No formation energy was checked against a measurement. In r²SCAN+rVV10, and mostly in Mo and W dichalcogenides, a cell about twice as large moved formation energies and levels by 0.02 eV on average (under 1% of the mean energy or gap), though a shallow carrier's can move by 0.2. In that functional VASP repeated 49 formation energies to 0.02 eV on average (0.7% of their mean size), and 99 levels to under 0.01 eV (0.3% of the gap). In 59 cases from across this kind, a search with three times the starts found an HSE06 state that was over 0.1 eV lower (4% of a typical gap) at 10 of 195 charges, by up to 0.85 eV, though at none in a Mo or W dichalcogenide.", "definitions": "A defect counts as named while its guests stay near their sites and no other atom leaves its own by most of a bond. Other defects of the same atoms, such as swaps, weren't searched in full. Charge transition levels are thermodynamic, between the lowest shapes and spins found at each charge, and include the weakly screened energy of charging a sheet in vacuum. Of the band gaps, only the screened hybrid's and G₀W₀'s have that energy too, so a level just beyond another method's edge (a negative depth) can be inside a free sheet's gap. The screened hybrid's depths can be a few tenths of an eV too large, as its gap is mostly wider than G₀W₀'s and lacks spin–orbit coupling. A substrate or a dielectric would narrow the gap, and make donors and acceptors shallower. A carrier spreads over the cell if its mean weight on the outer half of the atoms is over 60% of that on all. A charge that is only such a carrier isn't counted, and a method that doesn't hold a charge has no value for its levels. A defect that is positive at mid-gap acts as a donor, and one that is negative as an acceptor, while a neutral one may still be a deep trap. There two charges are given where a level lies within 0.1 eV, and a neutral defect's spread carrier counts as given up. The screening length is 2π times the in-plane polarisability. One-electron levels are Kohn–Sham eigenvalues above that method's valence band, aligned by the far atoms with no charge correction. They're among the ten bands on either side of the last filled one, less those that spread over the cell. Without spin or spin–orbit coupling each holds two electrons. HSE06's solid reservoirs have r²SCAN+rVV10's cells, which are scaled to its own minimum unless they hold layers, chains or molecules. In a limit that is rich in one of the host's elements, the monolayer sets the other's, and no further compound is considered. A method in which the monolayer is unstable against its elements has no such limits. Heights count from the bent sheet, and nearest atoms are in Å from the defect's middle, with z along the normal. Moments are Hirshfeld's. A small v is a vacancy.", "notes": ["HSE06 suits metals poorly, so its formation energies that rest on metallic Pt are less sure, though the levels don't rest on that. In HSE06, r²SCAN+rVV10 and rev-vdW-DF2 that metal has a cohesion of about 4.9, 6.1 and 5.9 eV an atom.", "Ag_Pt(+1) has another spin within 0.05 eV in HSE06, so its spin is undecided.", "Ag_Pt(-1) is counted, in r²SCAN+rVV10 and the runs that start from it, with a net spin of 2 μB.", "Ag_Pt(-1) has another spin within 0.05 eV in HSE06, so its spin is undecided.", "At the charge +2, r²SCAN+rVV10 didn't hold a further hole at the defect.", "In HSE06 the charge +1 is stable over less than 0.15 eV, which is within the method's error."], "host_values": {"lattice_constants_Å": {"HSE06": [3.692], "r²SCAN+rVV10": [3.684], "rev-vdW-DF2": [3.719]}, "bonds_in_HSE06_Å": {"Pt–Se": [2.5]}, "band_gap_eV": {"HSE06": 1.98, "screened hybrid": 2.47, "r²SCAN+rVV10": 1.57, "rev-vdW-DF2": 1.3, "r²SCAN+rVV10 with spin–orbit coupling": 1.4, "G₀W₀ from r²SCAN, on HSE06's structure": 2.35}, "valence_band_from_the_vacuum_eV": {"HSE06": -6.13, "screened hybrid": -6.44, "r²SCAN+rVV10": -5.95, "rev-vdW-DF2": -5.86, "r²SCAN+rVV10 with spin–orbit coupling": -5.75}, "static_screening_length_in_r²SCAN+rVV10_Å": 45.9, "formation_energy_eV_per_formula_unit": {"HSE06": -1.55, "r²SCAN+rVV10": -1.06, "rev-vdW-DF2": -0.88}}, "formation_energy_when_neutral_eV": {"from fcc Ag and fcc Pt": {"HSE06": 3.04, "r²SCAN+rVV10": 2.41, "rev-vdW-DF2": 2.19}, "on the two limits": "They are lower bounds, since a guest's own compounds with the host's elements may form first, which can raise them by several eV.", "Pt-rich, with Ag from fcc Ag": {"HSE06": 3.04, "r²SCAN+rVV10": 2.41, "rev-vdW-DF2": 2.19}, "Se-rich, with Ag from fcc Ag": {"HSE06": 1.48, "r²SCAN+rVV10": 1.35, "rev-vdW-DF2": 1.31}}, "charge_with_the_Fermi_level_at_mid_gap": {"HSE06": "0", "screened hybrid": "0", "r²SCAN+rVV10": "0", "rev-vdW-DF2": "0"}, "charges_stable_within_the_gap": {"HSE06": [1, 0, -1], "screened hybrid": [1, 0, -1]}, "charge_transition_levels": [{"transition": "(+1/0)", "from_the_vacuum_eV": {"HSE06": -6.05, "screened hybrid": -6.02, "r²SCAN+rVV10": -5.95, "rev-vdW-DF2": -5.87, "r²SCAN+rVV10 with spin–orbit coupling": -5.94}, "above_the_valence_band_eV": {"HSE06": 0.08, "screened hybrid": 0.43, "r²SCAN+rVV10": 0.0, "rev-vdW-DF2": -0.01, "r²SCAN+rVV10 with spin–orbit coupling": -0.19}, "below_the_conduction_band_eV": {"HSE06": 1.9, "screened hybrid": 2.05, "r²SCAN+rVV10": 1.57, "rev-vdW-DF2": 1.31, "r²SCAN+rVV10 with spin–orbit coupling": 1.58}}, {"transition": "(0/-1)", "caution": "Some of these results are doubtful; see the notes after them.", "from_the_vacuum_eV": {"HSE06": -5.02, "screened hybrid": -4.96, "r²SCAN+rVV10": -4.92, "rev-vdW-DF2": -4.87, "r²SCAN+rVV10 with spin–orbit coupling": -4.91}, "above_the_valence_band_eV": {"HSE06": 1.11, "screened hybrid": 1.48, "r²SCAN+rVV10": 1.04, "rev-vdW-DF2": 0.99, "r²SCAN+rVV10 with spin–orbit coupling": 0.84}, "below_the_conduction_band_eV": {"HSE06": 0.87, "screened hybrid": 0.99, "r²SCAN+rVV10": 0.54, "rev-vdW-DF2": 0.31, "r²SCAN+rVV10 with spin–orbit coupling": 0.55}, "notes_on_the_results": {"caution": ["At the charge -1, r²SCAN+rVV10 has another shape or spin than HSE06, and rev-vdW-DF2 starts from that."]}}, {"transition": "(-1/-2)", "caution": "Some of these results are doubtful; see the notes after them.", "from_the_vacuum_eV": {"HSE06": -3.88, "screened hybrid": -3.88, "r²SCAN+rVV10": -3.84, "rev-vdW-DF2": -3.93, "r²SCAN+rVV10 with spin–orbit coupling": -3.84}, "above_the_valence_band_eV": {"HSE06": 2.25, "screened hybrid": 2.57, "r²SCAN+rVV10": 2.11, "rev-vdW-DF2": 1.93, "r²SCAN+rVV10 with spin–orbit coupling": 1.91}, "below_the_conduction_band_eV": {"HSE06": -0.27, "screened hybrid": -0.09, "r²SCAN+rVV10": -0.53, "rev-vdW-DF2": -0.63, "r²SCAN+rVV10 with spin–orbit coupling": -0.52}, "notes_on_the_results": {"caution": ["The defect overlaps its images, so this value depends on the cell's size. In r²SCAN+rVV10 it moves by +0.13 eV from Γ to the zone's boundary. At the charge -1, r²SCAN+rVV10 has another shape or spin than HSE06, and rev-vdW-DF2 starts from that."]}}], "agreement_of_the_methods": "HSE06, r²SCAN+rVV10 and rev-vdW-DF2 agree on the sign of the formation energy from the elements, and span 0.85 eV, or 28% of the largest. HSE06, screened hybrid, r²SCAN+rVV10 and rev-vdW-DF2 agree on its charge at mid-gap. From the vacuum, the 4 functionals' (+1/0) levels span 0.18 eV, or 9% of HSE06's gap. From the vacuum, the 4 functionals' (0/-1) levels span 0.15 eV, or 8% of HSE06's gap. From the vacuum, the 4 functionals' (-1/-2) levels span 0.09 eV, or 5% of HSE06's gap.", "states": [{"charge": 1, "method": "HSE06", "net_spin_μB": 0, "structure": "One Ag lies on a site of Pt, with 6 Se at 2.55 Å.", "Bader_charges_e": ["Ag +0.34"], "one_electron_levels_in_the_gap_eV": {"HSE06": ["0.72 (×2): empty, 77% on Se, 14% on Ag, 9% on Pt"], "r²SCAN+rVV10 with spin–orbit coupling": ["0.19 (×2): empty", "0.22 (×2): empty"]}, "charge_correction_eV": 0.75, "nearest_atoms": ["Ag 0.00 0.00 0.00", "Se 1.89 1.09 -1.32", "Se 0.00 -2.19 -1.32", "Se 1.89 -1.09 1.32", "Se -1.89 1.09 -1.32", "Se 0.00 2.19 1.32", "Se -1.89 -1.09 1.32", "Pt -1.85 3.21 0.00", "Pt 1.85 -3.21 0.00", "Pt 3.71 0.00 0.00", "Pt 1.85 3.21 0.00", "Pt -1.85 -3.21 0.00", "Pt -3.71 0.00 0.00"], "next_states_found": [{"higher_by_eV": {"HSE06": 0.02}, "net_spin_μB": 2, "structure": "One Ag lies on a site of Pt, with 6 Se at 2.52 (×4) and 2.93 (×2) Å."}]}, {"charge": 0, "method": "HSE06", "net_spin_μB": 1, "structure": "One Ag lies on a site of Pt, with 6 Se at 2.53 (×4) and 2.75 (×2) Å.", "largest_moments_μB": ["Se 0.30", "Se 0.30", "Ag 0.13"], "Bader_charges_e": ["Ag +0.38"], "one_electron_levels_in_the_gap_eV": {"HSE06": ["0.10: up, filled, 79% on Se, 12% on Ag, 9% on Pt", "1.08: up, empty, 74% on Se, 16% on Ag, 10% on Pt", "0.22: down, filled, 85% on Se, 12% on Pt", "1.07: down, empty, 77% on Se, 13% on Ag, 10% on Pt", "1.20: down, empty, 74% on Se, 16% on Ag, 10% on Pt"], "r²SCAN+rVV10 with spin–orbit coupling": ["0.08: filled", "0.11: filled", "0.55 (×2): empty", "0.65: empty"]}, "nearest_atoms": ["Ag 0.00 0.00 0.00", "Se -0.03 2.18 1.29", "Se -1.90 -1.06 1.28", "Se 0.03 -2.18 -1.29", "Se 1.91 1.06 -1.29", "Se -2.02 1.17 -1.44", "Se 2.03 -1.17 1.44", "Pt 1.85 3.21 0.00", "Pt -1.85 -3.21 0.00", "Pt -1.87 3.21 -0.04", "Pt -3.72 0.01 -0.04", "Pt 1.87 -3.22 0.04", "Pt 3.72 -0.01 0.04"], "next_states_found": [{"higher_by_eV": {"HSE06": 0.32}, "net_spin_μB": 3, "structure": "One Ag lies on a site of Pt, with 6 Se at 2.64 (×2), 2.66 (×2) and 2.74 (×2) Å."}]}, {"charge": -1, "method": "HSE06", "net_spin_μB": 0, "structure": "One Ag lies on a site of Pt, with 6 Se at 2.51 (×4) and 2.99 (×2) Å.", "Bader_charges_e": ["Ag +0.40"], "one_electron_levels_in_the_gap_eV": {"HSE06": ["0.44: filled, 84% on Se, 13% on Pt", "0.48: filled, 81% on Se, 10% on Pt, 9% on Ag", "1.46: empty, 71% on Se, 16% on Ag, 13% on Pt"], "r²SCAN+rVV10 with spin–orbit coupling": ["0.05: filled", "0.12: filled", "0.25: filled", "0.45: filled", "0.48: filled", "0.96 (×2): empty"]}, "charge_correction_eV": 0.75, "nearest_atoms": ["Ag 0.00 0.00 0.00", "Se -0.06 2.17 1.26", "Se 1.91 1.04 -1.26", "Se -1.91 -1.04 1.26", "Se 0.06 -2.17 -1.26", "Se -2.19 1.27 -1.57", "Se 2.20 -1.27 1.58", "Pt 1.85 3.20 0.00", "Pt -1.85 -3.20 0.00", "Pt -1.88 3.22 -0.06", "Pt -3.73 0.02 -0.06", "Pt 1.88 -3.22 0.06", "Pt 3.73 -0.02 0.06"], "next_states_found": [{"higher_by_eV": {"HSE06": 0.01}, "net_spin_μB": 2, "structure": "One Ag lies on a site of Pt, with 6 Se at 2.65 Å."}, {"higher_by_eV": {"HSE06": 0.13}, "net_spin_μB": 0, "structure": "One Ag lies on a site of Pt, with 6 Se at 2.51 (×2) and 2.73 (×4) Å. Its moments are opposed (a broken-symmetry state), so this isn't a true gap between multiplets."}]}, {"charge": -2, "method": "HSE06", "net_spin_μB": 1, "structure": "One Ag lies on a site of Pt, with 6 Se at 2.61 (×4) and 2.92 (×2) Å.", "largest_moments_μB": ["Ag 0.20", "Se 0.16", "Se 0.16", "Se 0.16", "Se 0.16"], "Bader_charges_e": ["Ag +0.40"], "one_electron_levels_in_the_gap_eV": {"HSE06": ["0.21: up, filled, 85% on Se, 13% on Pt", "0.53: up, filled, 83% on Se, 14% on Pt", "0.71: up, filled, 78% on Se, 12% on Ag, 10% on Pt", "0.95: up, filled, 74% on Se, 15% on Ag, 10% on Pt", "0.14: down, filled, 89% on Se, 8% on Pt", "0.36: down, filled, 81% on Se, 15% on Pt", "0.57: down, filled, 82% on Se, 15% on Pt", "0.81: down, filled, 77% on Se, 12% on Ag, 10% on Pt", "1.75: down, empty, 67% on Se, 18% on Pt, 15% on Ag"], "r²SCAN+rVV10 with spin–orbit coupling": ["0.12: filled", "0.19: filled", "0.43: filled", "0.47: filled", "0.67: filled", "0.75: filled", "0.82: filled", "1.15: empty"]}, "charge_correction_eV": 3.04, "nearest_atoms": ["Ag 0.00 0.00 -0.01", "Se -0.04 2.26 1.31", "Se 0.04 -2.26 -1.32", "Se -1.97 -1.10 1.31", "Se 1.98 1.10 -1.32", "Se 2.16 -1.24 1.52", "Se -2.16 1.25 -1.52", "Pt 1.85 3.21 0.00", "Pt -1.85 -3.21 0.00", "Pt -1.88 3.22 -0.05", "Pt 1.88 -3.22 0.04", "Pt -3.73 0.01 -0.05", "Pt 3.73 -0.01 0.04"]}], "lowest_neutral_shapes_of_the_search": [{"method": "r²SCAN+rVV10, roughly, in the small cell", "above_the_lowest_eV": 0.0, "net_spin_μB": 1, "structure": "One Ag lies on a site of Pt, with 6 Se at 2.55 (×4) and 2.72 (×2) Å."}, {"method": "r²SCAN+rVV10, roughly, in the small cell", "above_the_lowest_eV": 1.54, "net_spin_μB": 1, "structure": "One Ag lies 1.66 Å along the normal and 0.65 Å sideways from a site of Pt, with 3 Se at 2.44, 2.47 and 2.67 Å. From it, that site's other neighbours are 3 Se at 3.25, 3.44 and 4.10 Å. Of the host's atoms, these have drawn together: Se–Se from 3.40 to 2.48 Å. The sheet bends by 0.2 Å across the cell."}], "run_times": ["r²SCAN+rVV10 single point in our DFT code (36 atoms): 16 s on 4 vCPUs (AMD EPYC).", "r²SCAN+rVV10 rough relaxations of the search, up to eight in turn, in our DFT code, 18 runs (36 atoms): 46 to 945 s each on 4 vCPUs (AMD EPYC, Intel Xeon).", "relaxations with a learned potential, and not DFT (36 atoms): 6 s on one shared H100.", "relaxations with the learned potential PET-MAD, and not DFT (36 atoms): 55 s on 16 vCPUs (Intel Xeon).", "r²SCAN+rVV10 single point in our DFT code, 6 runs (75 atoms): 33 to 88 s each on 16 vCPUs (AMD EPYC).", "r²SCAN+rVV10 relaxation in our DFT code, 10 runs (75 atoms): 72 to 411 s each on 16 vCPUs (AMD EPYC, Intel Xeon).", "HSE06 single point in our DFT code (75 atoms): 15 s on one H200.", "HSE06 relaxation in our DFT code, 11 runs (75 atoms): 11 to 29 s each on one H200.", "HSE06 relaxation in our DFT code (75 atoms): 16 s on one H100.", "HSE06 search for a lower electronic state in our DFT code, 4 runs (75 atoms): 27 to 49 s each on one H200.", "HSE06 search for a lower electronic state in our DFT code, 2 runs (75 atoms): 778 to 976 s each on 32 vCPUs (Intel Xeon).", "r²SCAN+rVV10 search for a lower electronic state in our DFT code, 5 runs (75 atoms): 143 to 607 s each on 16 vCPUs (AMD EPYC, Intel Xeon).", "screened hybrid single point in our DFT code (75 atoms): 23 s on one H200.", "screened hybrid single point with a search for a lower electronic state in our DFT code, 4 runs (75 atoms): 41 to 77 s each on one H200.", "rev-vdW-DF2 single point in our DFT code (75 atoms): 21 s on 16 vCPUs (AMD EPYC).", "rev-vdW-DF2 relaxation with a search for a lower electronic state in our DFT code, 4 runs (75 atoms): 46 to 141 s each on 16 vCPUs (AMD EPYC).", "r²SCAN+rVV10 spin–orbit single point in our DFT code (75 atoms): 12 s on one H100.", "r²SCAN+rVV10 spin–orbit single point with a search for a lower electronic state in our DFT code, 4 runs (75 atoms): 24 to 28 s each on one H200."]}